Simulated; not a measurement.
{"formula": "BaYAgTeSe2", "space_group": "Cmcm", "property": "effective masses", "method": {"name": "r²SCAN+rVV10 without spin–orbit coupling or phonons, as the bare bands' conductivity masses, averaged over each edge's carriers at 300 K", "program": "The DFT code and BoltzTraP2 26.3.1", "known_error": "In our tests against HSE06 with spin–orbit coupling, r²SCAN's mean masses were 8% off for the electrons of 12 semiconductors and 13% off for the holes of nine, which were mostly too light."}, "notes": ["A carrier's mass is the harmonic mean over directions.", "The distance to the next band is the least at one k-point, among the states within 0.1 eV of the edge.", "Spin–orbit coupling on its heavy atoms can change the masses markedly.", "Coordinates of k are in the reciprocal axes of the conventional cell.", "The remaining notes are on the crystal's structure and ground state.", "r²SCAN+rVV10 puts Cu's and Ag's filled d levels too high, so such a compound's gap is typically 0.6 to 1.1 eV too narrow, and can close.", "With spin–orbit coupling a gap in r²SCAN+rVV10 is usually too narrow, so it needn't be nearer the real one than the gap without."], "values": {"electron_mass_mₑ": 0.73, "electron_masses_by_direction_mₑ": {"along a": 0.37, "along c": 1.2, "along b": 1.8}, "electron_density_of_states_mass_mₑ": 0.98, "effective_density_of_conduction_states_at_300_K_per_cm3": 2.4e+19, "conduction_bottom_at": "zone-boundary point k = (0, 1, 0)", "distance_to_the_next_conduction_band_eV": 0.22, "hole_mass_mₑ": 0.53, "hole_masses_by_direction_mₑ": {"along a": 0.25, "along c": 0.8, "along b": 2.6}, "hole_density_of_states_mass_mₑ": 0.72, "effective_density_of_valence_states_at_300_K_per_cm3": 1.5e+19, "valence_top_at": "Γ", "distance_to_the_next_valence_band_eV": 0.08}, "structure": {"cell": {"a": 4.293, "b": 14.589, "c": 11.178}, "sites": [["Ag", "4c", 0, 0.4723, 0.25], ["Ba", "4c", 0, 0.772, 0.25], ["Y", "4a", 0, 0, 0], ["Te", "4c", 0, 0.0909, 0.25], ["Se", "8f", 0, 0.3703, 0.0561]], "relaxed_in": "r²SCAN+rVV10", "starting_structure": "a calculated one from the Open Quantum Materials Database"}, "ground_state": {"method": "r²SCAN+rVV10", "program": "dft", "energy_above_hull_meV_per_atom": 68, "magnetic_order": "none"}, "run_times": {"this_property": ["r²SCAN+rVV10 single point with band energies, 6 runs (12 atoms, 24 k-points): from 9 s (bands at 42 k-points) to 32 s (bands at 320 k-points) on 16 vCPUs (AMD EPYC), summing to 2.0 min.", "BoltzTraP2, band interpolation and Boltzmann transport (12 atoms, 4 bands, 507 irreducible k-points): 16 s on 4 vCPUs (AMD EPYC).", "Together these used 33 vCPU-minutes."]}}